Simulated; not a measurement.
{"formula": "La6Si2BiTe3", "space_group": "C2/m", "property": "Bader charges", "method": {"name": "r²SCAN+rVV10, with Bader's analysis of the density", "program": "our DFT code", "known_error": "In our tests on over 100 crystals, our DFT code's and VASP's mean charges of an element differed by 0.01 e in the median, and by about 0.3 e at most, in perchlorates, where our DFT code's match a calculation with all the electrons."}, "notes": ["A Bader charge is not an oxidation state: in a salt it's usually smaller, and in an alloy it also counts how the atoms share the space.", "Our own script averages the atoms' charges, and gives any maximum of the density on a bond between two like atoms of a non-metal or metalloid to those atoms.", "Electrons between the atoms, as in an electride, count as an atom's unless the density has a maximum there.", "The values leave out spin–orbit coupling."], "values": {"mean_charges_e": {"La": 1.56, "Si": -1.92, "Bi": -1.55, "Te": -1.33}, "mean_basin_volumes_Å3": {"La": 24.5, "Si": 38.4, "Bi": 44.2, "Te": 44.0}}, "structure": {"cell": {"a": 19.871, "b": 4.52, "c": 9.172, "beta": 103.74}, "sites": [["La", "4i", 0.1686, 0, 0.1064], ["La", "4i", 0.173, 0, 0.5694], ["La", "4i", 0.4901, 0, 0.7459], ["Si", "4i", 0.3326, 0, 0.6656], ["Bi", "2a", 0, 0, 0], ["Te", "2c", 0, 0, 0.5], ["Te", "4i", 0.3369, 0, 0.1663]], "relaxed_in": "r²SCAN+rVV10", "starting_structure": "a calculated one from the Alexandria database"}, "ground_state": {"method": "r²SCAN+rVV10", "program": "our DFT code", "energy_above_hull_meV_per_atom": 14, "magnetic_order": "none"}, "run_times": {"this_property": ["Our DFT code, r²SCAN+rVV10 single point with Bader charges (12 atoms, 240 k-points): 30 s on 16 vCPUs (AMD EPYC)."]}}